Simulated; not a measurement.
{"formula": "LaAl", "space_group": "Cmcm", "property": "relaxed structure and ground state", "method": {"name": "rVV10", "program": "VASP 6.6.1", "in_general": "The crystal is relaxed with density functional theory in VASP, a plane-wave PAW code, using rVV10, a nonlocal van der Waals functional, with spin. DFT starts from a learned potential's guess (PET-MAD or PET-OMat) where that lies near the starting structure, and from the starting structure too where the guess goes far. A few collinear magnetic orders are tried wherever a moment survives, and the relaxation keeps the starting symmetry unless such an order lowers it. All this is at 0 K, for perfectly ordered crystals, without zero-point energy, spin–orbit coupling or a Hubbard U. VASP gives the energies, forces and stresses, and our own optimiser moves the atoms and the cell, with the stress corrected for the finite cutoff."}, "structure": {"cell": {"a": 9.539, "b": 7.766, "c": 5.787}, "sites": [["La", "8g", 0.1788, 0.336, 0.25], ["Al", "4a", 0, 0, 0], ["Al", "4c", 0, 0.6966, 0.25]], "relaxed_in": "rVV10", "starting_structure": "a calculated one from the Materials Project", "before_relaxation": {"space_group": "Cmcm", "cell": {"a": 9.471, "b": 7.795, "c": 5.742}, "sites": [["La", "8g", 0.1774, 0.3357, 0.25], ["Al", "4a", 0, 0, 0], ["Al", "4c", 0, 0.6983, 0.25]]}}, "values": {"volume_Å3_per_atom": 26.79, "density_g_per_cm3": 5.14, "formation_energy_eV_per_atom": -0.394, "band_gap_eV": 0.0, "magnetic_order": "none"}, "notes_on_the_results": {"notes": ["Relaxed LaAl: space group Cmcm, 8 atoms in the primitive cell, 26.79 Å³ per atom, 5.14 g/cm³", "Neighbours: La has 8 Al at 3.25 to 3.62 Å and 5 La (1 at 3.41, 2 at 3.46 and 2 at 3.85 Å). Al1 has 4 Al (2 at 2.77 and 2 at 2.89 Å) and 8 La (4 at 3.44 and 4 at 3.62 Å) [icosahedron]. Al2 has 2 Al at 2.77 Å (63° apart) and 8 La (2 at 3.25, 2 at 3.28 and 4 at 3.37 Å).", "Formation energy: −0.394 eV per atom, from double hcp La (space group P6_3/mmc) and fcc Al (space group Fm-3m).", "Magnetism: no moments. No lower state came from starting with parallel spins.", "Band gap (rVV10): none, so it is a metal. The density of states at the Fermi level, averaged over about 0.1 eV, is 0.44 per eV per atom."]}, "run_times": {"this_calculation": ["VASP, rVV10 single point, 4 runs (8 atoms): from 35 s (24 k-points, spin-polarised, light settings) to 70 s (200 k-points) on 16 vCPUs (AMD EPYC), summing to 3.6 min.", "The learned potential PET-OMat, finite-difference Hessian to precondition DFT's relaxation (8 atoms): 14 s on 4 vCPUs (AMD EPYC).", "VASP, rVV10 relaxation (8 atoms, 96 k-points, 5 steps): 3.6 min on 16 vCPUs (AMD EPYC).", "VASP, rVV10 single point with band energies (8 atoms, 200 k-points, bands at 118 k-points): 2.9 min on 16 vCPUs (AMD EPYC).", "Together these used 2.7 vCPU-hours."]}}